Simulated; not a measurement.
{"formula": "ErPaV2O8", "space_group": "I-4", "property": "effective masses", "method": {"name": "r²SCAN without spin–orbit coupling or phonons, as the bare bands' conductivity masses, averaged over each edge's carriers at 300 K", "program": "Our DFT code and BoltzTraP2 26.3.1"}, "notes": ["A carrier's mass is the harmonic mean over directions.", "The distance to the next band is the least at one k-point, among the states within 0.1 eV of the edge.", "A density-of-states mass is that of one band with both spins which would hold as many carriers.", "Real 4f levels, which are left out, can lie within the gap, and then take the place of a band edge.", "The moments are held in their order, which a real crystal may have lost at 300 K. Another order, even of nearly the same energy, can halve or double a heavy mass.", "In reality an actinide's 5f bands are much changed by spin–orbit coupling and by correlation, which are left out, so the figures for any edge that is made of them are only a rough guide.", "Coordinates of k are in the reciprocal axes of the conventional cell.", "The remaining notes are on the crystal's structure and ground state.", "Few compounds of Pa have been made, so a missing competing phase is likelier than usual.", "Er is calculated as trivalent, with its 4f electrons held in the core, so their moment and levels are left out. Its PAW file is pslibrary's, regenerated with an added f projector that was set by agreement with VASP.", "The ground state's values with spin–orbit coupling are our DFT code's without it, plus the changes that VASP finds in r²SCAN, since our DFT code can't add it with our PAW files that hold 4f electrons in the core.", "r²SCAN can choose the wrong magnetic order, or give one to a crystal that really has none."], "caution": "Some of these results are doubtful; see the notes after them.", "structure": {"cell": {"a": 5.077, "c": 10.908}, "sites": [["Er", "2a", 0, 0, 0], ["Pa", "2c", 0, 0.5, 0.25], ["V", "2b", 0, 0, 0.5], ["V", "2d", 0, 0.5, 0.75], ["O", "8g", 0.1636, 0.2595, 0.4172], ["O", "8g", 0.1658, 0.7631, 0.8296]], "relaxed_in": "r²SCAN", "starting_structure": "a calculated one from the Alexandria database"}, "values": {"electron_mass_mₑ": 9.7, "electron_masses_by_direction_mₑ": {"in the ab plane": 9.5, "along c": 10}, "electron_density_of_states_mass_mₑ": 9.7, "effective_density_of_conduction_states_at_300_K_per_cm3": 7.5e+20, "conduction_bottom_at": "near k = (0, 0, 0.78)", "distance_to_the_next_conduction_band_of_its_spin_eV": 0.09, "distance_to_the_conduction_bottom_of_the_other_spin_eV": 0.51, "hole_mass_mₑ": 4.3, "hole_masses_by_direction_mₑ": {"in the ab plane": 7.4, "along c": 2.3}, "hole_density_of_states_mass_mₑ": 2.7, "effective_density_of_valence_states_at_300_K_per_cm3": 1.1e+20, "valence_top_at": "Γ", "distance_to_the_next_valence_band_of_its_spin_eV": 0.23, "distance_to_the_valence_top_of_the_other_spin_eV": 2.55}, "ground_state": {"method": "r²SCAN", "program": "our DFT code", "energy_above_hull_meV_per_atom": 60, "magnetic_order_without_4f_moments": "ferromagnetic"}, "notes_on_the_results": {"notes": ["HSE06 puts the conduction bottom near k = (0.25, 0.25, 1), so the electrons' masses may differ from these.", "The gap of these bands, 0.29 eV, is well under HSE06's, 2.22, but HSE06 can overstate the gaps of such compounds, so either may be the nearer.", "The real crystal may be a metal, without these band edges.", "The remaining notes are on the crystal's structure and ground state.", "The ground state's band edges weren't searched for again with spin–orbit coupling, so its gap with that may be too wide.", "Without a U, the gap in r²SCAN of a compound with moments on an open d shell can be several times too narrow."], "on_the_method": {"known_error": "We have no test on magnets or on bands as narrow as its electrons' and holes', whose masses depend strongly on the functional, and whose real carriers often hop as small polarons."}}, "run_times": {"this_property": ["Our DFT code, r²SCAN single point with band energies, 5 runs (12 atoms, 256 k-points, spin-polarised): from 9 s (bands at 60 k-points) to 66 s (bands at 320 k-points) on 16 vCPUs, summing to 2.8 min.", "Our DFT code, r²SCAN single point with band energies (12 atoms, 256 k-points, bands at 1 k-point, spin-polarised): 41 s on 4 vCPUs (Intel Xeon).", "BoltzTraP2, band interpolation and Boltzmann transport (12 atoms, 4 bands, 384 irreducible k-points): 6 s on 4 vCPUs (Intel Xeon).", "Together these used 48 vCPU-minutes."]}}